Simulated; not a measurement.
{"formula": "BaSr4Au2O8", "space_group": "I4/mmm", "property": "elastic stiffness", "method": {"name": "r²SCAN, from the stresses under strains of about 1% with the atoms relaxed, at 0 K", "program": "dft", "known_error": "In our tests of r²SCAN on semiconductors and insulators without moments, the bulk modulus was typically 6% from the measured one (167 crystals), and the shear modulus 4%, mostly too high (57)."}, "notes": ["The constants are the independent ones, in Voigt's notation, with x along a and y in the plane of a and b.", "The first three moduli are a polycrystal's, as Hill's means of Reuss's and Voigt's bounds, and they give the sound speeds and the Debye temperature. The hydrostatic bulk modulus is a single crystal's, in the limit of zero pressure. The minimum conductivity is Cahill's estimate of what vibrations alone would carry in the same solid fully disordered, at high temperature, and isn't the crystal's.", "An elastically stable crystal can still have unstable vibrations.", "The values leave out spin–orbit coupling.", "The remaining notes are on the crystal's structure and ground state.", "In our tests on compounds of Rh, Ir, Pd, Pt or Au with oxygen or a halogen, the gap in r²SCAN was typically 30 to 50% narrower than HSE06's, which may itself be too wide."], "caution": "Some of these results are doubtful; see the notes after them.", "values": {"bulk_modulus_GPa": 99.5, "shear_modulus_GPa": 38.4, "young_modulus_GPa": 102, "poisson_ratio": 0.33, "elastically_stable": true, "elastic_constants_GPa": {"C11": 163, "C12": 125, "C13": 37.4, "C33": 181, "C44": 24.4, "C66": 76.0}, "density_g_per_cm3": 7.16, "hydrostatic_bulk_modulus_GPa": 98.5, "bulk_modulus_bounds_GPa": [98.5, 101], "shear_modulus_bounds_GPa": [31.3, 45.4], "universal_anisotropy_index": 2.3, "bulk_over_shear_modulus": 2.59, "young_moduli_along_x_y_z_GPa": [67.1, 67.1, 171], "linear_compressibilities_along_x_y_z_per_TPa": [2.92, 2.92, 4.32], "longitudinal_sound_speed_km_per_s": 4.59, "transverse_sound_speed_km_per_s": 2.32, "mean_sound_speed_km_per_s": 2.6, "debye_temperature_K": 309, "minimum_lattice_thermal_conductivity_W_per_m_K": 0.82}, "structure": {"cell": {"a": 8.434, "c": 6.584}, "sites": [["Ba", "2a", 0, 0, 0], ["Sr", "8h", 0.2784, 0.2784, 0], ["Au", "4d", 0, 0.5, 0.25], ["O", "16n", 0, 0.2603, 0.2432]], "relaxed_in": "r²SCAN", "starting_structure": "a calculated one, made by putting other elements into a structure from the Materials Project or the Crystallography Open Database and relaxing it with the learned potential PET-OMat"}, "ground_state": {"method": "r²SCAN", "program": "dft", "energy_above_hull_meV_per_atom": 0, "magnetic_order": "none"}, "notes_on_the_results": {"notes": ["The crystal is so anisotropic that its polycrystal's shear modulus, and what follows from that, is only a rough guide."]}, "run_times": {"this_property": ["r²SCAN relaxation in a fixed cell for the elastic constants, 4 runs (15 atoms, 96 k-points): from 14 s (4 steps) to 21 s (5 steps) on 16 vCPUs (AMD EPYC), summing to 67 s.", "r²SCAN relaxation in a fixed cell for the elastic constants (15 atoms, 96 k-points, 1 step): 15 s on 4 vCPUs (AMD EPYC).", "Together these used 19 vCPU-minutes."]}}